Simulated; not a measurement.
{"material": "amorphous Hf₀.₇Zn₀.₃O₁.₇ on 4H-SiC", "family": "amorphous insulators on GaN and silicon carbide", "design": {"channel": "4H-SiC", "host": "Hf", "guest": "Zn", "share": 0.3, "nitrogen": 0}, "what": "one periodic stack of amorphous Hf₀.₇Zn₀.₃O₁.₇ and 4H-SiC(0001), with two interfaces", "formula": "Hf26Zn11C120H24O75Si120", "method": "Quenched from the melt with the learned potential PET-MAD, and partly relaxed in r²SCAN with the channel's inner planes held. The barriers use this stack's line-up, HSE06 edges for the channel, and dielectric-dependent PBE0 edges for the vibrating glass. The channel is two mirrored halves, whose backs are capped with hydrogen and face each other across a gap.", "check_against_measurements": {"summary": "Barriers for holes were compared with 18 photoemission values from three groups, mostly of simple oxides on GaN. A change of insulator within one group's values was 0.63 eV off, against 1.03 eV for predicting no change, but among the metal oxides alone it was hardly better than predicting no change. Barriers for electrons failed the same check (1.6 eV off, no better than no change), and oxynitrides, the interface's own dipole and the other properties are unchecked.", "properties": {"barrier for holes": {"bar": "missed, with an error in a change of 0.63 eV, where 0.5 was allowed and predicting no change gives 1.03", "least_change_taken_as_resolved": "0.65 eV"}}, "failed": {"barrier for electrons": "an error in a change of 1.63 eV, against a bar of 0.50 and 1.60 for predicting no change"}}, "known_limit": "Against 12 measured cases on GaN and SiC, ten of this method's conduction edges were within about 0.8 eV, as often high as low. MgO's was about 3 eV too low, and that of an oxide of Al and Ti 1.5 eV too high. So a change in the barrier for electrons between insulators was no better than predicting none.", "caveats": ["By our own rule, a cell is partly crystallised if its cations' strongest Bragg peak is over half a perfect crystal's. Glassy ones have 0.15 to 0.4 of it, and some lie between.", "The hybrid's gaps of these glasses can miss those of real films by about 2 eV either way. Silica's is 9.9 eV against a measured 8.9 (Afanas'ev and Stesmans, 2000), and MgO's barriers on GaN are 2.3 eV for holes and 0.1 for electrons, against a measured 1.2 and 2.8 (Supardan and colleagues, 2019)."], "against_photoemission": "This very pair wasn't compared. In the check's HfO₂ on 4H-SiC, the insulator's conduction edge over the channel's valence edge is 0.23 eV above one group's measured value, and the barrier for holes is 0.57 eV above one group's measured value. This design may miss by another amount.", "quench_ps": 13.8, "partly_crystallised": false, "strongest_bragg_peak_of_the_cations": 0.373, "barriers_ev": {"electrons": 0.246, "holes": 2.195}, "r2scan_gap_at_one_k_point_ev": 2.541, "largest_force_left_ev_angstrom": 0.035, "structure_from_learned_potential": {"lattice_angstrom": [[9.228, 5.328, 0.0], [-9.228, 5.328, 0.0], [0.0, 0.0, 43.382]], "sites_fractional": [["Si", 0.9988, 0.5019, 0.6317], ["Si", 0.1649, 0.8336, 0.6328], ["Si", 0.0015, 0.0002, 0.6318], ["Si", 0.1657, 0.3349, 0.6322], ["Si", 0.3335, 0.6693, 0.6316], ["Si", 0.334, 0.1678, 0.631], ["Si", 0.4984, 0.4993, 0.6322], ["Si", 0.6671, 0.834, 0.6307], ["Si", 0.5056, 0.0047, 0.6318], ["Si", 0.6649, 0.3335, 0.6314], ["Si", 0.8325, 0.6679, 0.6323], ["Si", 0.8357, 0.167, 0.63], ["C", 0.1661, 0.6685, 0.6176], ["C", 0.3339, 0.9999, 0.6183], ["C", 0.167, 0.1681, 0.6177], ["C", 0.3328, 0.5011, 0.6179], ["C", 0.5006, 0.8355, 0.6172], ["C", 0.4996, 0.3335, 0.617], ["C", 0.6659, 0.6658, 0.6177], ["C", 0.8354, 0.0001, 0.6169], ["C", 0.6695, 0.1701, 0.6167], ["C", 0.8313, 0.5009, 0.6178], ["C", 0.9994, 0.8333, 0.6174], ["C", 0.0008, 0.3358, 0.6171], ["Si", 0.1665, 0.6672, 0.5739], ["Si", 0.3332, 0.9996, 0.5741], ["Si", 0.1666, 0.167, 0.5738], ["Si", 0.3332, 0.5001, 0.574], ["Si", 0.4999, 0.8336, 0.5737], ["Si", 0.4999, 0.3334, 0.5735], ["Si", 0.6665, 0.6662, 0.5739], ["Si", 0.8338, 0.9998, 0.5734], ["Si", 0.6671, 0.1674, 0.5734], ["Si", 0.8328, 0.5002, 0.5739], ["Si", 0.9997, 0.8331, 0.5738], ["Si", 0.0004, 0.3341, 0.5736], ["C", 0.1667, 0.5, 0.5593], ["C", 0.3333, 0.8333, 0.5593], ["C", 0.1667, 1.0, 0.5593], ["C", 0.3333, 0.3333, 0.5593], ["C", 0.5, 0.6667, 0.5593], ["C", 0.5, 0.1667, 0.5593], ["C", 0.6667, 0.5, 0.5593], ["C", 0.8333, 0.8333, 0.5593], ["C", 0.6667, 1.0, 0.5593], ["C", 0.8333, 0.3333, 0.5593], ["C", 0.0, 0.6667, 0.5593], ["C", 0.0, 0.1667, 0.5593], ["Si", 0.1667, 0.5, 0.5156], ["Si", 0.3333, 0.8333, 0.5156], ["Si", 0.1667, 1.0, 0.5156], ["Si", 0.3333, 0.3333, 0.5156], ["Si", 0.5, 0.6667, 0.5156], ["Si", 0.5, 0.1667, 0.5156], ["Si", 0.6667, 0.5, 0.5156], ["Si", 0.8333, 0.8333, 0.5156], ["Si", 0.6667, 1.0, 0.5156], ["Si", 0.8333, 0.3333, 0.5156], ["Si", 0.0, 0.6667, 0.5156], ["Si", 0.0, 0.1667, 0.5156], ["C", 0.1667, 0.6667, 0.5011], ["C", 0.3333, 0.0, 0.5011], ["C", 0.1667, 0.1667, 0.5011], ["C", 0.3333, 0.5, 0.5011], ["C", 0.5, 0.8333, 0.5011], ["C", 0.5, 0.3333, 0.5011], ["C", 0.6667, 0.6667, 0.5011], ["C", 0.8333, 0.0, 0.5011], ["C", 0.6667, 0.1667, 0.5011], ["C", 0.8333, 0.5, 0.5011], ["C", 0.0, 0.8333, 0.5011], ["C", 0.0, 0.3333, 0.5011], ["Si", 0.1667, 0.6667, 0.4576], ["Si", 0.3333, 0.0, 0.4576], ["Si", 0.1667, 0.1667, 0.4576], ["Si", 0.3333, 0.5, 0.4576], ["Si", 0.5, 0.8333, 0.4576], ["Si", 0.5, 0.3333, 0.4576], ["Si", 0.6667, 0.6667, 0.4576], ["Si", 0.8333, 0.0, 0.4576], ["Si", 0.6667, 0.1667, 0.4576], ["Si", 0.8333, 0.5, 0.4576], ["Si", 0.0, 0.8333, 0.4576], ["Si", 0.0, 0.3333, 0.4576], ["C", 1.0, 0.5, 0.4432], ["C", 0.1667, 0.8333, 0.4432], ["C", 0.0, 0.0, 0.4432], ["C", 0.1667, 0.3333, 0.4432], ["C", 0.3333, 0.6667, 0.4432], ["C", 0.3333, 0.1667, 0.4432], ["C", 0.5, 0.5, 0.4432], ["C", 0.6667, 0.8333, 0.4432], ["C", 0.5, 1.0, 0.4432], ["C", 0.6667, 0.3333, 0.4432], ["C", 0.8333, 0.6667, 0.4432], ["C", 0.8333, 0.1667, 0.4432], ["Si", 1.0, 0.5, 0.3995], ["Si", 0.1667, 0.8333, 0.3995], ["Si", 0.0, 0.0, 0.3995], ["Si", 0.1667, 0.3333, 0.3995], ["Si", 0.3333, 0.6667, 0.3995], ["Si", 0.3333, 0.1667, 0.3995], ["Si", 0.5, 0.5, 0.3995], ["Si", 0.6667, 0.8333, 0.3995], ["Si", 0.5, 1.0, 0.3995], ["Si", 0.6667, 0.3333, 0.3995], ["Si", 0.8333, 0.6667, 0.3995], ["Si", 0.8333, 0.1667, 0.3995], ["C", 0.1667, 0.6667, 0.385], ["C", 0.3333, 0.0, 0.385], ["C", 0.1667, 0.1667, 0.385], ["C", 0.3333, 0.5, 0.385], ["C", 0.5, 0.8333, 0.385], ["C", 0.5, 0.3333, 0.385], ["C", 0.6667, 0.6667, 0.385], ["C", 0.8333, 0.0, 0.385], ["C", 0.6667, 0.1667, 0.385], ["C", 0.8333, 0.5, 0.385], ["C", 0.0, 0.8333, 0.385], ["C", 0.0, 0.3333, 0.385], ["H", 0.1667, 0.6667, 0.3603], ["H", 0.3333, 0.0, 0.3603], ["H", 0.1667, 0.1667, 0.3603], ["H", 0.3333, 0.5, 0.3603], ["H", 0.5, 0.8333, 0.3603], ["H", 0.5, 0.3333, 0.3603], ["H", 0.6667, 0.6667, 0.3603], ["H", 0.8333, 0.0, 0.3603], ["H", 0.6667, 0.1667, 0.3603], ["H", 0.8333, 0.5, 0.3603], ["H", 0.0, 0.8333, 0.3603], ["H", 0.0, 0.3333, 0.3603], ["Si", 0.9999, 0.5032, 0.9994], ["Si", 0.1648, 0.8334, 0.0001], ["Si", 0.9966, 0.9988, 0.0008], ["Si", 0.1654, 0.3361, 0.0006], ["Si", 0.3317, 0.6676, 0.999], ["Si", 0.3288, 0.1667, 0.0], ["Si", 0.4982, 0.5015, 0.9991], ["Si", 0.6653, 0.836, 0.9997], ["Si", 0.4976, 0.0044, 0.998], ["Si", 0.6696, 0.3358, 0.9982], ["Si", 0.8301, 0.6665, 0.9996], ["Si", 0.8358, 0.1672, 0.9983], ["C", 0.1664, 0.6677, 0.0143], ["C", 0.3318, 0.0017, 0.0144], ["C", 0.1645, 0.168, 0.0147], ["C", 0.3334, 0.5015, 0.0143], ["C", 0.4979, 0.8368, 0.013], ["C", 0.5, 0.3342, 0.0127], ["C", 0.6642, 0.6671, 0.014], ["C", 0.8315, 0.0005, 0.0147], ["C", 0.6672, 0.1682, 0.0127], ["C", 0.8321, 0.5012, 0.0141], ["C", 0.9971, 0.8316, 0.0142], ["C", 0.9993, 0.3356, 0.014], ["Si", 0.1667, 0.6667, 0.0578], ["Si", 0.3334, 0.0003, 0.0578], ["Si", 0.1664, 0.167, 0.0581], ["Si", 0.3335, 0.5004, 0.0579], ["Si", 0.4995, 0.8343, 0.0573], ["Si", 0.5003, 0.3336, 0.0573], ["Si", 0.6662, 0.6666, 0.0577], ["Si", 0.8328, 0.0002, 0.0579], ["Si", 0.6668, 0.1669, 0.0571], ["Si", 0.8329, 0.5, 0.0577], ["Si", 0.9992, 0.8326, 0.0579], ["Si", 0.9997, 0.3337, 0.0577], ["C", 0.1667, 0.5, 0.0724], ["C", 0.3333, 0.8333, 0.0724], ["C", 0.1667, 1.0, 0.0724], ["C", 0.3333, 0.3333, 0.0724], ["C", 0.5, 0.6667, 0.0724], ["C", 0.5, 0.1667, 0.0724], ["C", 0.6667, 0.5, 0.0724], ["C", 0.8333, 0.8333, 0.0724], ["C", 0.6667, 1.0, 0.0724], ["C", 0.8333, 0.3333, 0.0724], ["C", 0.0, 0.6667, 0.0724], ["C", 0.0, 0.1667, 0.0724], ["Si", 0.1667, 0.5, 0.1161], ["Si", 0.3333, 0.8333, 0.1161], ["Si", 0.1667, 1.0, 0.1161], ["Si", 0.3333, 0.3333, 0.1161], ["Si", 0.5, 0.6667, 0.1161], ["Si", 0.5, 0.1667, 0.1161], ["Si", 0.6667, 0.5, 0.1161], ["Si", 0.8333, 0.8333, 0.1161], ["Si", 0.6667, 1.0, 0.1161], ["Si", 0.8333, 0.3333, 0.1161], ["Si", 0.0, 0.6667, 0.1161], ["Si", 0.0, 0.1667, 0.1161], ["C", 0.1667, 0.6667, 0.1306], ["C", 0.3333, 0.0, 0.1306], ["C", 0.1667, 0.1667, 0.1306], ["C", 0.3333, 0.5, 0.1306], ["C", 0.5, 0.8333, 0.1306], ["C", 0.5, 0.3333, 0.1306], ["C", 0.6667, 0.6667, 0.1306], ["C", 0.8333, 0.0, 0.1306], ["C", 0.6667, 0.1667, 0.1306], ["C", 0.8333, 0.5, 0.1306], ["C", 0.0, 0.8333, 0.1306], ["C", 0.0, 0.3333, 0.1306], ["Si", 0.1667, 0.6667, 0.1741], ["Si", 0.3333, 0.0, 0.1741], ["Si", 0.1667, 0.1667, 0.1741], ["Si", 0.3333, 0.5, 0.1741], ["Si", 0.5, 0.8333, 0.1741], ["Si", 0.5, 0.3333, 0.1741], ["Si", 0.6667, 0.6667, 0.1741], ["Si", 0.8333, 0.0, 0.1741], ["Si", 0.6667, 0.1667, 0.1741], ["Si", 0.8333, 0.5, 0.1741], ["Si", 0.0, 0.8333, 0.1741], ["Si", 0.0, 0.3333, 0.1741], ["C", 1.0, 0.5, 0.1885], ["C", 0.1667, 0.8333, 0.1885], ["C", 0.0, 0.0, 0.1885], ["C", 0.1667, 0.3333, 0.1885], ["C", 0.3333, 0.6667, 0.1885], ["C", 0.3333, 0.1667, 0.1885], ["C", 0.5, 0.5, 0.1885], ["C", 0.6667, 0.8333, 0.1885], ["C", 0.5, 1.0, 0.1885], ["C", 0.6667, 0.3333, 0.1885], ["C", 0.8333, 0.6667, 0.1885], ["C", 0.8333, 0.1667, 0.1885], ["Si", 1.0, 0.5, 0.2322], ["Si", 0.1667, 0.8333, 0.2322], ["Si", 0.0, 0.0, 0.2322], ["Si", 0.1667, 0.3333, 0.2322], ["Si", 0.3333, 0.6667, 0.2322], ["Si", 0.3333, 0.1667, 0.2322], ["Si", 0.5, 0.5, 0.2322], ["Si", 0.6667, 0.8333, 0.2322], ["Si", 0.5, 1.0, 0.2322], ["Si", 0.6667, 0.3333, 0.2322], ["Si", 0.8333, 0.6667, 0.2322], ["Si", 0.8333, 0.1667, 0.2322], ["C", 0.1667, 0.6667, 0.2467], ["C", 0.3333, 0.0, 0.2467], ["C", 0.1667, 0.1667, 0.2467], ["C", 0.3333, 0.5, 0.2467], ["C", 0.5, 0.8333, 0.2467], ["C", 0.5, 0.3333, 0.2467], ["C", 0.6667, 0.6667, 0.2467], ["C", 0.8333, 0.0, 0.2467], ["C", 0.6667, 0.1667, 0.2467], ["C", 0.8333, 0.5, 0.2467], ["C", 0.0, 0.8333, 0.2467], ["C", 0.0, 0.3333, 0.2467], ["H", 0.1667, 0.6667, 0.2714], ["H", 0.3333, 0.0, 0.2714], ["H", 0.1667, 0.1667, 0.2714], ["H", 0.3333, 0.5, 0.2714], ["H", 0.5, 0.8333, 0.2714], ["H", 0.5, 0.3333, 0.2714], ["H", 0.6667, 0.6667, 0.2714], ["H", 0.8333, 0.0, 0.2714], ["H", 0.6667, 0.1667, 0.2714], ["H", 0.8333, 0.5, 0.2714], ["H", 0.0, 0.8333, 0.2714], ["H", 0.0, 0.3333, 0.2714], ["Zn", 0.5038, 0.3324, 0.938], ["Zn", 0.3066, 0.7707, 0.7333], ["O", 0.6517, 0.3227, 0.6703], ["O", 0.7884, 0.8848, 0.7335], ["Hf", 0.006, 0.8822, 0.8727], ["O", 0.4938, 0.4819, 0.6697], ["O", 0.168, 0.0795, 0.8478], ["O", 0.1137, 0.7902, 0.8417], ["Hf", 0.6803, 0.7026, 0.9315], ["Hf", 0.4214, 0.5625, 0.7583], ["Zn", 0.3029, 0.2027, 0.8819], ["O", 0.4486, 0.1776, 0.9063], ["Zn", 0.1991, 0.2607, 0.7553], ["Hf", 0.4598, 0.0738, 0.7574], ["Hf", 0.644, 0.9158, 0.7606], ["O", 0.9965, 0.002, 0.9636], ["O", 0.069, 0.1017, 0.726], ["O", 0.1395, 0.014, 0.9088], ["Zn", 0.9999, 0.1927, 0.697], ["O", 0.8292, 0.9782, 0.7893], ["O", 0.9328, 0.797, 0.794], ["O", 0.8463, 0.1667, 0.9611], ["O", 0.4798, 0.1172, 0.8384], ["O", 0.6781, 0.5158, 0.9088], ["Hf", 0.0018, 0.4367, 0.7583], ["O", 0.4898, 0.0199, 0.9597], ["O", 0.9741, 0.1703, 0.8982], ["O", 0.8994, 0.2883, 0.723], ["O", 0.8277, 0.6886, 0.8509], ["O", 0.126, 0.1115, 0.7887], ["O", 0.5265, 0.2579, 0.7867], ["O", 0.0071, 0.517, 0.85], ["Hf", 0.2635, 0.7777, 0.8055], ["O", 0.9962, 0.5124, 0.6692], ["O", 0.2955, 0.9926, 0.7907], ["O", 0.7096, 0.5691, 0.7981], ["O", 0.6039, 0.0185, 0.725], ["O", 0.4962, 0.5032, 0.9601], ["O", 0.8799, 0.9559, 0.8462], ["Hf", 0.9673, 0.9374, 0.7602], ["O", 0.6052, 0.2657, 0.7283], ["Zn", 0.8234, 0.8395, 0.6923], ["Hf", 0.3281, 0.1742, 0.8147], ["Hf", 0.6799, 0.2255, 0.819], ["O", 0.3174, 0.8784, 0.8969], ["O", 0.6455, 0.0932, 0.7825], ["O", 0.1406, 0.3409, 0.8433], ["Zn", 0.2069, 0.5089, 0.6943], ["O", 0.1509, 0.8355, 0.671], ["O", 0.3368, 0.6762, 0.6694], ["O", 0.3146, 0.6981, 0.8436], ["Zn", 0.7859, 0.9895, 0.8861], ["O", 0.5888, 0.7308, 0.7839], ["O", 0.8388, 0.1651, 0.6679], ["Hf", 0.8705, 0.5293, 0.9302], ["O", 0.8287, 0.4016, 0.7886], ["O", 0.3551, 0.3865, 0.7927], ["O", 0.8301, 0.843, 0.9021], ["Hf", 0.3379, 0.5084, 0.8294], ["O", 0.8443, 0.2062, 0.8395], ["Hf", 0.4912, 0.3383, 0.6997], ["Hf", 0.3176, 0.5145, 0.9297], ["O", 0.1666, 0.5142, 0.8987], ["O", 0.2786, 0.3193, 0.9125], ["O", 0.4192, 0.8638, 0.7717], ["O", 0.6649, 0.8291, 0.9621], ["O", 0.8535, 0.5258, 0.7342], ["O", 0.8388, 0.6738, 0.6709], ["Hf", 0.9848, 0.6515, 0.7007], ["O", 0.3361, 0.1695, 0.6696], ["O", 0.5584, 0.6354, 0.8419], ["O", 0.171, 0.8413, 0.9626], ["O", 0.0212, 0.8368, 0.7247], ["O", 0.4726, 0.7306, 0.7291], ["O", 0.1576, 0.3351, 0.6701], ["Hf", 0.7479, 0.7738, 0.816], ["O", 0.9941, 0.5144, 0.9621], ["O", 0.3183, 0.9518, 0.7228], ["O", 0.0073, 0.0004, 0.6701], ["Hf", 0.1717, 0.6903, 0.8774], ["O", 0.003, 0.6972, 0.9004], ["Zn", 0.5118, 0.8396, 0.6897], ["O", 0.1681, 0.3385, 0.9622], ["Hf", 0.3074, 0.99, 0.9338], ["O", 0.7212, 0.4102, 0.8431], ["O", 0.8171, 0.6576, 0.9609], ["O", 0.02, 0.2915, 0.7829], ["Hf", 0.0884, 0.158, 0.933], ["O", 0.4188, 0.3537, 0.849], ["Hf", 0.1892, 0.0186, 0.7025], ["Zn", 0.697, 0.1505, 0.935], ["O", 0.5474, 0.4872, 0.7358], ["O", 0.321, 0.1646, 0.9616], ["Hf", 0.9977, 0.1582, 0.8188], ["O", 0.3364, 0.198, 0.7291], ["O", 0.1274, 0.6057, 0.724], ["O", 0.8439, 0.3613, 0.9054], ["O", 0.2974, 0.5943, 0.7911], ["Hf", 0.6224, 0.5038, 0.8638], ["Hf", 0.6794, 0.4424, 0.763], ["Hf", 0.9752, 0.3431, 0.8762], ["O", 0.327, 0.6531, 0.9616], ["Hf", 0.9133, 0.5963, 0.82], ["O", 0.4994, 0.6297, 0.9064], ["Hf", 0.709, 0.1924, 0.6989], ["Zn", 0.4965, 0.0527, 0.8788], ["O", 0.0758, 0.6368, 0.7869], ["O", 0.2321, 0.4371, 0.7351], ["O", 0.655, 0.0487, 0.8963], ["O", 0.5312, 0.0186, 0.6691], ["O", 0.6689, 0.8345, 0.6683], ["O", 0.6791, 0.3451, 0.9595]]}, "structure_after_r2scan": {"lattice_angstrom": [[9.228, 5.328, 0.0], [-9.228, 5.328, 0.0], [0.0, 0.0, 43.382]], "sites_fractional": [["Si", 0.9998, 0.5001, 0.6316], ["Si", 0.1661, 0.8324, 0.6329], ["Si", 0.0023, 0.999, 0.632], ["Si", 0.1664, 0.3335, 0.6324], ["Si", 0.3345, 0.6679, 0.6318], ["Si", 0.3349, 0.1663, 0.6311], ["Si", 0.4992, 0.4977, 0.6326], ["Si", 0.6683, 0.8327, 0.631], ["Si", 0.5061, 0.0028, 0.632], ["Si", 0.666, 0.3318, 0.6315], ["Si", 0.8337, 0.6662, 0.6324], ["Si", 0.8364, 0.1655, 0.6301], ["C", 0.1672, 0.6672, 0.6177], ["C", 0.3349, 0.9988, 0.6184], ["C", 0.1678, 0.1669, 0.6179], ["C", 0.3337, 0.4999, 0.6181], ["C", 0.5015, 0.8341, 0.6174], ["C", 0.5005, 0.3324, 0.6172], ["C", 0.6667, 0.6645, 0.6179], ["C", 0.8361, 0.9988, 0.6169], ["C", 0.6699, 0.1684, 0.6168], ["C", 0.8322, 0.4994, 0.6179], ["C", 0.0003, 0.8323, 0.6176], ["C", 0.0015, 0.3343, 0.6171], ["Si", 0.1667, 0.667, 0.574], ["Si", 0.3334, 0.9993, 0.5741], ["Si", 0.1667, 0.1667, 0.5739], ["Si", 0.3333, 0.4998, 0.5741], ["Si", 0.5, 0.8334, 0.5738], ["Si", 0.5001, 0.3332, 0.5737], ["Si", 0.6666, 0.6659, 0.574], ["Si", 0.834, 0.9996, 0.5735], ["Si", 0.6671, 0.1671, 0.5735], ["Si", 0.8328, 0.4999, 0.5739], ["Si", 0.9999, 0.833, 0.5739], ["Si", 0.0005, 0.3338, 0.5736], ["C", 0.1667, 0.5, 0.5593], ["C", 0.3333, 0.8333, 0.5593], ["C", 0.1667, 1.0, 0.5593], ["C", 0.3333, 0.3333, 0.5593], ["C", 0.5, 0.6667, 0.5593], ["C", 0.5, 0.1667, 0.5593], ["C", 0.6667, 0.5, 0.5593], ["C", 0.8333, 0.8333, 0.5593], ["C", 0.6667, 1.0, 0.5593], ["C", 0.8333, 0.3333, 0.5593], ["C", 0.0, 0.6667, 0.5593], ["C", 0.0, 0.1667, 0.5593], ["Si", 0.1667, 0.5, 0.5156], ["Si", 0.3333, 0.8333, 0.5156], ["Si", 0.1667, 1.0, 0.5156], ["Si", 0.3333, 0.3333, 0.5156], ["Si", 0.5, 0.6667, 0.5156], ["Si", 0.5, 0.1667, 0.5156], ["Si", 0.6667, 0.5, 0.5156], ["Si", 0.8333, 0.8333, 0.5156], ["Si", 0.6667, 1.0, 0.5156], ["Si", 0.8333, 0.3333, 0.5156], ["Si", 0.0, 0.6667, 0.5156], ["Si", 0.0, 0.1667, 0.5156], ["C", 0.1667, 0.6667, 0.5011], ["C", 0.3333, 0.0, 0.5011], ["C", 0.1667, 0.1667, 0.5011], ["C", 0.3333, 0.5, 0.5011], ["C", 0.5, 0.8333, 0.5011], ["C", 0.5, 0.3333, 0.5011], ["C", 0.6667, 0.6667, 0.5011], ["C", 0.8333, 0.0, 0.5011], ["C", 0.6667, 0.1667, 0.5011], ["C", 0.8333, 0.5, 0.5011], ["C", 0.0, 0.8333, 0.5011], ["C", 0.0, 0.3333, 0.5011], ["Si", 0.1667, 0.6667, 0.4576], ["Si", 0.3333, 0.0, 0.4576], ["Si", 0.1667, 0.1667, 0.4576], ["Si", 0.3333, 0.5, 0.4576], ["Si", 0.5, 0.8333, 0.4576], ["Si", 0.5, 0.3333, 0.4576], ["Si", 0.6667, 0.6667, 0.4576], ["Si", 0.8333, 0.0, 0.4576], ["Si", 0.6667, 0.1667, 0.4576], ["Si", 0.8333, 0.5, 0.4576], ["Si", 0.0, 0.8333, 0.4576], ["Si", 0.0, 0.3333, 0.4576], ["C", 1.0, 0.5, 0.4432], ["C", 0.1667, 0.8333, 0.4432], ["C", 0.0, 0.0, 0.4432], ["C", 0.1667, 0.3333, 0.4432], ["C", 0.3333, 0.6667, 0.4432], ["C", 0.3333, 0.1667, 0.4432], ["C", 0.5, 0.5, 0.4432], ["C", 0.6667, 0.8333, 0.4432], ["C", 0.5, 1.0, 0.4432], ["C", 0.6667, 0.3333, 0.4432], ["C", 0.8333, 0.6667, 0.4432], ["C", 0.8333, 0.1667, 0.4432], ["Si", 1.0, 0.5, 0.3995], ["Si", 0.1667, 0.8333, 0.3995], ["Si", 0.0, 0.0, 0.3995], ["Si", 0.1667, 0.3333, 0.3995], ["Si", 0.3333, 0.6667, 0.3995], ["Si", 0.3333, 0.1667, 0.3995], ["Si", 0.5, 0.5, 0.3995], ["Si", 0.6667, 0.8333, 0.3995], ["Si", 0.5, 1.0, 0.3995], ["Si", 0.6667, 0.3333, 0.3995], ["Si", 0.8333, 0.6667, 0.3995], ["Si", 0.8333, 0.1667, 0.3995], ["C", 0.1667, 0.6667, 0.385], ["C", 0.3333, 0.0, 0.385], ["C", 0.1667, 0.1667, 0.385], ["C", 0.3333, 0.5, 0.385], ["C", 0.5, 0.8333, 0.385], ["C", 0.5, 0.3333, 0.385], ["C", 0.6667, 0.6667, 0.385], ["C", 0.8333, 0.0, 0.385], ["C", 0.6667, 0.1667, 0.385], ["C", 0.8333, 0.5, 0.385], ["C", 0.0, 0.8333, 0.385], ["C", 0.0, 0.3333, 0.385], ["H", 0.1667, 0.6667, 0.3603], ["H", 0.3333, 0.0, 0.3603], ["H", 0.1667, 0.1667, 0.3603], ["H", 0.3333, 0.5, 0.3603], ["H", 0.5, 0.8333, 0.3603], ["H", 0.5, 0.3333, 0.3603], ["H", 0.6667, 0.6667, 0.3603], ["H", 0.8333, 0.0, 0.3603], ["H", 0.6667, 0.1667, 0.3603], ["H", 0.8333, 0.5, 0.3603], ["H", 0.0, 0.8333, 0.3603], ["H", 0.0, 0.3333, 0.3603], ["Si", 0.9995, 0.5016, 0.9999], ["Si", 0.1644, 0.8317, 0.0005], ["Si", 0.9965, 0.9987, 0.0011], ["Si", 0.1651, 0.3336, 0.0006], ["Si", 0.331, 0.6651, 0.9995], ["Si", 0.3284, 0.1641, 0.0002], ["Si", 0.4982, 0.5003, 0.9995], ["Si", 0.6661, 0.8354, 0.9999], ["Si", 0.4967, 0.0008, 0.9996], ["Si", 0.6691, 0.3364, 0.9985], ["Si", 0.8314, 0.666, 0.9995], ["Si", 0.8337, 0.1666, 0.9989], ["C", 0.1663, 0.6665, 0.0145], ["C", 0.3313, 0.9999, 0.0147], ["C", 0.1647, 0.1666, 0.0148], ["C", 0.3328, 0.4996, 0.0144], ["C", 0.4982, 0.834, 0.0135], ["C", 0.4989, 0.3328, 0.0129], ["C", 0.665, 0.6669, 0.0137], ["C", 0.8311, 0.9997, 0.015], ["C", 0.6657, 0.1677, 0.0132], ["C", 0.8326, 0.501, 0.0144], ["C", 0.9974, 0.8316, 0.0143], ["C", 0.9992, 0.3342, 0.014], ["Si", 0.1666, 0.6664, 0.0579], ["Si", 0.3332, 0.0, 0.058], ["Si", 0.1664, 0.1667, 0.0582], ["Si", 0.3333, 0.4998, 0.0579], ["Si", 0.4996, 0.8336, 0.0576], ["Si", 0.4999, 0.3331, 0.0574], ["Si", 0.6664, 0.6667, 0.0577], ["Si", 0.8326, 0.9999, 0.058], ["Si", 0.6665, 0.1669, 0.0573], ["Si", 0.8331, 0.5001, 0.0578], ["Si", 0.9992, 0.8325, 0.0579], ["Si", 0.9997, 0.3334, 0.0577], ["C", 0.1667, 0.5, 0.0724], ["C", 0.3333, 0.8333, 0.0724], ["C", 0.1667, 1.0, 0.0724], ["C", 0.3333, 0.3333, 0.0724], ["C", 0.5, 0.6667, 0.0724], ["C", 0.5, 0.1667, 0.0724], ["C", 0.6667, 0.5, 0.0724], ["C", 0.8333, 0.8333, 0.0724], ["C", 0.6667, 1.0, 0.0724], ["C", 0.8333, 0.3333, 0.0724], ["C", 0.0, 0.6667, 0.0724], ["C", 0.0, 0.1667, 0.0724], ["Si", 0.1667, 0.5, 0.1161], ["Si", 0.3333, 0.8333, 0.1161], ["Si", 0.1667, 1.0, 0.1161], ["Si", 0.3333, 0.3333, 0.1161], ["Si", 0.5, 0.6667, 0.1161], ["Si", 0.5, 0.1667, 0.1161], ["Si", 0.6667, 0.5, 0.1161], ["Si", 0.8333, 0.8333, 0.1161], ["Si", 0.6667, 1.0, 0.1161], ["Si", 0.8333, 0.3333, 0.1161], ["Si", 0.0, 0.6667, 0.1161], ["Si", 0.0, 0.1667, 0.1161], ["C", 0.1667, 0.6667, 0.1306], ["C", 0.3333, 0.0, 0.1306], ["C", 0.1667, 0.1667, 0.1306], ["C", 0.3333, 0.5, 0.1306], ["C", 0.5, 0.8333, 0.1306], ["C", 0.5, 0.3333, 0.1306], ["C", 0.6667, 0.6667, 0.1306], ["C", 0.8333, 0.0, 0.1306], ["C", 0.6667, 0.1667, 0.1306], ["C", 0.8333, 0.5, 0.1306], ["C", 0.0, 0.8333, 0.1306], ["C", 0.0, 0.3333, 0.1306], ["Si", 0.1667, 0.6667, 0.1741], ["Si", 0.3333, 0.0, 0.1741], ["Si", 0.1667, 0.1667, 0.1741], ["Si", 0.3333, 0.5, 0.1741], ["Si", 0.5, 0.8333, 0.1741], ["Si", 0.5, 0.3333, 0.1741], ["Si", 0.6667, 0.6667, 0.1741], ["Si", 0.8333, 0.0, 0.1741], ["Si", 0.6667, 0.1667, 0.1741], ["Si", 0.8333, 0.5, 0.1741], ["Si", 0.0, 0.8333, 0.1741], ["Si", 0.0, 0.3333, 0.1741], ["C", 1.0, 0.5, 0.1885], ["C", 0.1667, 0.8333, 0.1885], ["C", 0.0, 0.0, 0.1885], ["C", 0.1667, 0.3333, 0.1885], ["C", 0.3333, 0.6667, 0.1885], ["C", 0.3333, 0.1667, 0.1885], ["C", 0.5, 0.5, 0.1885], ["C", 0.6667, 0.8333, 0.1885], ["C", 0.5, 1.0, 0.1885], ["C", 0.6667, 0.3333, 0.1885], ["C", 0.8333, 0.6667, 0.1885], ["C", 0.8333, 0.1667, 0.1885], ["Si", 1.0, 0.5, 0.2322], ["Si", 0.1667, 0.8333, 0.2322], ["Si", 0.0, 0.0, 0.2322], ["Si", 0.1667, 0.3333, 0.2322], ["Si", 0.3333, 0.6667, 0.2322], ["Si", 0.3333, 0.1667, 0.2322], ["Si", 0.5, 0.5, 0.2322], ["Si", 0.6667, 0.8333, 0.2322], ["Si", 0.5, 1.0, 0.2322], ["Si", 0.6667, 0.3333, 0.2322], ["Si", 0.8333, 0.6667, 0.2322], ["Si", 0.8333, 0.1667, 0.2322], ["C", 0.1667, 0.6667, 0.2467], ["C", 0.3333, 0.0, 0.2467], ["C", 0.1667, 0.1667, 0.2467], ["C", 0.3333, 0.5, 0.2467], ["C", 0.5, 0.8333, 0.2467], ["C", 0.5, 0.3333, 0.2467], ["C", 0.6667, 0.6667, 0.2467], ["C", 0.8333, 0.0, 0.2467], ["C", 0.6667, 0.1667, 0.2467], ["C", 0.8333, 0.5, 0.2467], ["C", 0.0, 0.8333, 0.2467], ["C", 0.0, 0.3333, 0.2467], ["H", 0.1667, 0.6667, 0.2714], ["H", 0.3333, 0.0, 0.2714], ["H", 0.1667, 0.1667, 0.2714], ["H", 0.3333, 0.5, 0.2714], ["H", 0.5, 0.8333, 0.2714], ["H", 0.5, 0.3333, 0.2714], ["H", 0.6667, 0.6667, 0.2714], ["H", 0.8333, 0.0, 0.2714], ["H", 0.6667, 0.1667, 0.2714], ["H", 0.8333, 0.5, 0.2714], ["H", 0.0, 0.8333, 0.2714], ["H", 0.0, 0.3333, 0.2714], ["Zn", 0.5024, 0.3249, 0.9377], ["Zn", 0.3108, 0.7679, 0.7327], ["O", 0.6542, 0.3195, 0.6704], ["O", 0.7913, 0.8691, 0.7338], ["Hf", 0.0156, 0.8674, 0.8739], ["O", 0.4949, 0.4798, 0.6702], ["O", 0.1883, 0.063, 0.8497], ["O", 0.1229, 0.7759, 0.8412], ["Hf", 0.6845, 0.7, 0.9315], ["Hf", 0.4249, 0.5541, 0.758], ["Zn", 0.3178, 0.1961, 0.8823], ["O", 0.456, 0.1649, 0.9073], ["Zn", 0.2042, 0.253, 0.756], ["Hf", 0.4694, 0.0641, 0.7585], ["Hf", 0.6494, 0.9033, 0.7603], ["O", 0.9971, 0.0038, 0.9638], ["O", 0.0687, 0.0951, 0.7269], ["O", 0.1467, 0.0037, 0.9098], ["Zn", 0.0022, 0.1859, 0.6966], ["O", 0.8341, 0.9669, 0.7892], ["O", 0.9404, 0.7866, 0.7936], ["O", 0.8373, 0.1627, 0.9618], ["O", 0.4959, 0.1086, 0.8399], ["O", 0.6774, 0.5111, 0.9083], ["Hf", 0.0109, 0.4288, 0.757], ["O", 0.487, 0.0019, 0.9611], ["O", 0.986, 0.1631, 0.8991], ["O", 0.9005, 0.2796, 0.723], ["O", 0.8384, 0.6786, 0.8505], ["O", 0.1332, 0.101, 0.7899], ["O", 0.5354, 0.2475, 0.7874], ["O", 0.0165, 0.5047, 0.8496], ["Hf", 0.2716, 0.7644, 0.806], ["O", 0.9972, 0.5078, 0.6692], ["O", 0.3076, 0.9828, 0.7922], ["O", 0.7179, 0.5584, 0.7985], ["O", 0.6101, 0.0094, 0.7251], ["O", 0.4987, 0.5042, 0.9606], ["O", 0.8954, 0.9474, 0.8457], ["Hf", 0.9732, 0.9284, 0.7602], ["O", 0.6044, 0.255, 0.7286], ["Zn", 0.8243, 0.8329, 0.692], ["Hf", 0.3348, 0.1615, 0.8157], ["Hf", 0.6897, 0.216, 0.8192], ["O", 0.3222, 0.8667, 0.8976], ["O", 0.6511, 0.0785, 0.7833], ["O", 0.1504, 0.3276, 0.8429], ["Zn", 0.2131, 0.5057, 0.6945], ["O", 0.1544, 0.8339, 0.6711], ["O", 0.339, 0.6743, 0.6697], ["O", 0.3227, 0.6848, 0.8442], ["Zn", 0.8026, 0.9832, 0.883], ["O", 0.5939, 0.7186, 0.7839], ["O", 0.8401, 0.1624, 0.6679], ["Hf", 0.8642, 0.5125, 0.9311], ["O", 0.8353, 0.3903, 0.7878], ["O", 0.3632, 0.3782, 0.7924], ["O", 0.8385, 0.833, 0.9022], ["Hf", 0.3479, 0.4985, 0.8297], ["O", 0.8478, 0.1907, 0.841], ["Hf", 0.4949, 0.3355, 0.6995], ["Hf", 0.3245, 0.5111, 0.931], ["O", 0.1718, 0.503, 0.8994], ["O", 0.3005, 0.3176, 0.9136], ["O", 0.4242, 0.8517, 0.7714], ["O", 0.6675, 0.8356, 0.9616], ["O", 0.857, 0.5187, 0.7337], ["O", 0.841, 0.6699, 0.6711], ["Hf", 0.9873, 0.6461, 0.7005], ["O", 0.3381, 0.1663, 0.6696], ["O", 0.5692, 0.6259, 0.8421], ["O", 0.171, 0.8371, 0.9631], ["O", 0.0291, 0.8317, 0.725], ["O", 0.4748, 0.7208, 0.7288], ["O", 0.1592, 0.3323, 0.6704], ["Hf", 0.7574, 0.7639, 0.8156], ["O", 0.9936, 0.5095, 0.9625], ["O", 0.3235, 0.952, 0.7239], ["O", 0.0086, 0.9989, 0.6705], ["Hf", 0.1787, 0.6787, 0.8776], ["O", 0.0095, 0.688, 0.9001], ["Zn", 0.5145, 0.8355, 0.6898], ["O", 0.1718, 0.3328, 0.9622], ["Hf", 0.3106, 0.9782, 0.9341], ["O", 0.7337, 0.4003, 0.8427], ["O", 0.8203, 0.6587, 0.9609], ["O", 0.0228, 0.2814, 0.7828], ["Hf", 0.1058, 0.1524, 0.9332], ["O", 0.4302, 0.3449, 0.849], ["Hf", 0.1932, 0.0162, 0.7024], ["Zn", 0.6711, 0.0305, 0.9403], ["O", 0.5531, 0.4805, 0.7364], ["O", 0.319, 0.156, 0.9617], ["Hf", 0.0022, 0.152, 0.8182], ["O", 0.3359, 0.2, 0.7282], ["O", 0.1322, 0.6025, 0.7232], ["O", 0.8524, 0.3614, 0.9036], ["O", 0.3066, 0.5851, 0.7919], ["Hf", 0.6355, 0.495, 0.8628], ["Hf", 0.6849, 0.4327, 0.7631], ["Hf", 0.9834, 0.3347, 0.8774], ["O", 0.3275, 0.6496, 0.9621], ["Hf", 0.924, 0.5849, 0.8196], ["O", 0.5025, 0.6367, 0.9081], ["Hf", 0.7085, 0.1852, 0.6987], ["Zn", 0.5119, 0.0449, 0.8808], ["O", 0.0851, 0.6249, 0.7865], ["O", 0.2266, 0.431, 0.7368], ["O", 0.6494, 0.0025, 0.8973], ["O", 0.532, 0.0152, 0.6695], ["O", 0.672, 0.8335, 0.6686], ["O", 0.6792, 0.3562, 0.9604]]}, "definitions": "The barrier for holes is the channel's valence edge less the insulator's, and that for electrons is the insulator's conduction edge less the channel's. By our own rule, the glass's valence edge passes over one filled level for every 20 anions, which in oxides usually puts it 0.2 to 0.7 eV under the highest, and with nitrogen can put it further. Its conduction edge passes over up to as many empty levels that are spread over fewer than ten atoms.", "run_times": ["r²SCAN and HSE06 on the channel's crystal (8 atoms): 8 s on 16 vCPUs (Intel Xeon).", "melt, quench and vibrations of the glass with PET-MAD, 6 runs (108 atoms): 2,441 to 2,652 s each on 4 vCPUs (AMD EPYC).", "r²SCAN relaxation of the glass in the DFT code, 6 runs (108 atoms): 126 to 662 s each on 16 vCPUs (AMD EPYC, Intel Xeon).", "levels of the glass in the DFT code, once with HSE06 and twice with dielectric-dependent PBE0, 6 runs (108 atoms): 443 to 1,115 s each on 16 vCPUs (AMD EPYC, Intel Xeon).", "melt and quench of the insulator on the channel with PET-MAD, 10 runs (280 atoms): 715 to 3,038 s each on 16 vCPUs (AMD EPYC, Intel Xeon).", "r²SCAN relaxation of the stack in the DFT code, 10 runs (376 atoms): 343 to 700 s each on 16 vCPUs (AMD EPYC, Intel Xeon)."]}